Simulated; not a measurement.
{"series": "Dopants on 6.25% of the P sites of BP (2.7×10²¹ cm⁻³)", "what_changes": "the dopant", "about": "These values are gathered from the members' own records, and the series may have further members that aren't given here. A pair of members is compared in the methods that have both. The methods disagree on it if two put it in opposite orders, each by more than any stated margin, and it's otherwise too close to tell if one is within that margin. Signs are counted likewise. A percentage is null where the mean size is within the margin. Agreement between methods doesn't show that they're right.", "quantities": [{"quantity": "free electrons for each dopant, with holes negative", "methods_and_checks": ["Plane-wave PAW calculations in VASP 6.6.1 (our patched build) of ordered supercells with the undoped lattice, on r²SCAN's structures (with rVV10 in a layered host), with no spin–orbit coupling. Our own script unfolds their bands onto the host's."], "members": [{"member": "C", "HSE06": -1.0, "r²SCAN": -1.0, "TASK": -1.0, "LAK": -1.0}, {"member": "O", "note": "It lowers its site's symmetry to the point group 3m. In HSE06, r²SCAN, TASK and LAK it has a moment. In HSE06, r²SCAN, TASK and LAK a band edge isn't well defined.", "HSE06": 0.0, "r²SCAN": 0.0, "TASK": 0.0, "LAK": 0.0}, {"member": "Si", "note": "In HSE06, r²SCAN, TASK and LAK its effect on the Fermi level is uncertain.", "HSE06": -1.0, "r²SCAN": -1.0, "TASK": -1.0, "LAK": -1.0}, {"member": "S", "HSE06": 1.0, "r²SCAN": 1.0, "TASK": 1.0, "LAK": 1.0}, {"member": "Ge", "note": "In HSE06, r²SCAN, TASK and LAK its effect on the Fermi level is uncertain.", "HSE06": -1.0, "r²SCAN": -1.0, "TASK": -1.0, "LAK": -1.0}, {"member": "Se", "HSE06": 1.0, "r²SCAN": 1.0, "TASK": 1.0, "LAK": 1.0}, {"member": "Te", "HSE06": 1.0, "r²SCAN": 1.0, "TASK": 1.0, "LAK": 1.0}], "agreement": {"margin": 0.15, "all methods": {"on_each_member's_sign": {"agree": 6, "disagree": 0, "too_close_to_tell": 1}, "on_each_pair's_order": {"agree": 15, "disagree": 0, "too_close_to_tell": 6}}, "r²SCAN against HSE06": {"on_each_member's_sign": {"agree": 6, "disagree": 0, "too_close_to_tell": 1}, "on_each_pair's_order": {"agree": 15, "disagree": 0, "too_close_to_tell": 6}, "mean_difference": 0.0, "mean_absolute_difference_as_percent_of_the_mean_size": 0.0, "mean_absolute_difference_in_changes_between_members_as_percent_of_their_mean_size": 0.0}, "TASK against HSE06": {"on_each_member's_sign": {"agree": 6, "disagree": 0, "too_close_to_tell": 1}, "on_each_pair's_order": {"agree": 15, "disagree": 0, "too_close_to_tell": 6}, "mean_difference": 0.0, "mean_absolute_difference_as_percent_of_the_mean_size": 0.0, "mean_absolute_difference_in_changes_between_members_as_percent_of_their_mean_size": 0.0}, "LAK against HSE06": {"on_each_member's_sign": {"agree": 6, "disagree": 0, "too_close_to_tell": 1}, "on_each_pair's_order": {"agree": 15, "disagree": 0, "too_close_to_tell": 6}, "mean_difference": 0.0, "mean_absolute_difference_as_percent_of_the_mean_size": 0.0, "mean_absolute_difference_in_changes_between_members_as_percent_of_their_mean_size": 0.0}}}, {"quantity": "the change in the gap between the host's band edges, at the undoped lattice, in eV", "methods_and_checks": ["Plane-wave PAW calculations in VASP 6.6.1 (our patched build) of ordered supercells with the undoped lattice, on r²SCAN's structures (with rVV10 in a layered host), with no spin–orbit coupling. Our own script unfolds their bands onto the host's. None of these functionals has the carriers' dynamical screening, which narrows a real doped crystal's gap, and only the hybrid has part of their exchange. The gap's narrowing by carriers missed our check: for Si in β-Ga₂O₃ and Zn in GaAs, HSE06 gave only about 12% of that inferred from measurements, and the meta-GGAs about 5%. For 11 isovalent dopants in tetrahedral hosts and In₂O₃, HSE06's change of gap, with the lattice free, always had the measured sign, and a median error of 0.02 eV, or 18% (15 to 34% in the meta-GGAs). It missed our check on the differences between one host's dopants. The array's shape matters. For 147 dopants in two shapes of cell, scaled to one concentration, r²SCAN's change of gap differed by a median of 0.012 eV (28% of it), and for one in ten by over 0.04 eV, or more than its own size. The edges are the host's own, at Γ and at 0.82 of the way from Γ to X, and each is the mean of any states that the dopant splits, at one k-point of the cell. Its own states, a split-off one or another valley may lie further into the gap."], "members": [{"member": "C", "HSE06": -0.075, "r²SCAN": 0.008, "TASK": 0.015, "LAK": 0.008}, {"member": "O", "note": "It lowers its site's symmetry to the point group 3m. In HSE06, r²SCAN, TASK and LAK it has a moment. In HSE06, r²SCAN, TASK and LAK a band edge isn't well defined."}, {"member": "Si", "note": "In HSE06, r²SCAN, TASK and LAK its effect on the Fermi level is uncertain.", "HSE06": -0.23, "r²SCAN": -0.13, "TASK": -0.137, "LAK": -0.141}, {"member": "S", "HSE06": -0.033, "r²SCAN": 0.012, "TASK": 0.013, "LAK": 0.005}, {"member": "Ge", "note": "In HSE06, r²SCAN, TASK and LAK its effect on the Fermi level is uncertain.", "HSE06": -0.266, "r²SCAN": -0.16, "TASK": -0.167, "LAK": -0.18}, {"member": "Se", "HSE06": -0.072, "r²SCAN": -0.016, "TASK": -0.01, "LAK": -0.025}, {"member": "Te", "HSE06": -0.149, "r²SCAN": -0.085, "TASK": -0.098, "LAK": -0.11}], "agreement": {"margin": 0.01, "all methods": {"on_each_member's_sign": {"agree": 3, "disagree": 2, "too_close_to_tell": 1}, "on_each_pair's_order": {"agree": 13, "disagree": 0, "too_close_to_tell": 2}}, "r²SCAN against HSE06": {"on_each_member's_sign": {"agree": 4, "disagree": 1, "too_close_to_tell": 1}, "on_each_pair's_order": {"agree": 13, "disagree": 0, "too_close_to_tell": 2}, "mean_difference": 0.0757, "mean_absolute_difference_as_percent_of_the_mean_size": 55.0, "mean_absolute_difference_in_changes_between_members_as_percent_of_their_mean_size": 26.6}, "TASK against HSE06": {"on_each_member's_sign": {"agree": 3, "disagree": 2, "too_close_to_tell": 1}, "on_each_pair's_order": {"agree": 13, "disagree": 0, "too_close_to_tell": 2}, "mean_difference": 0.0735, "mean_absolute_difference_as_percent_of_the_mean_size": 53.5, "mean_absolute_difference_in_changes_between_members_as_percent_of_their_mean_size": 24.5}, "LAK against HSE06": {"on_each_member's_sign": {"agree": 4, "disagree": 0, "too_close_to_tell": 2}, "on_each_pair's_order": {"agree": 13, "disagree": 0, "too_close_to_tell": 2}, "mean_difference": 0.0637, "mean_absolute_difference_as_percent_of_the_mean_size": 46.3, "mean_absolute_difference_in_changes_between_members_as_percent_of_their_mean_size": 25.2}}}, {"quantity": "the change in the gap once the lattice is free, in eV", "methods_and_checks": ["Plane-wave PAW calculations in VASP 6.6.1 (our patched build) of ordered supercells with the undoped lattice, on r²SCAN's structures (with rVV10 in a layered host), with no spin–orbit coupling. Our own script unfolds their bands onto the host's. None of these functionals has the carriers' dynamical screening, which narrows a real doped crystal's gap, and only the hybrid has part of their exchange. The gap's narrowing by carriers missed our check: for Si in β-Ga₂O₃ and Zn in GaAs, HSE06 gave only about 12% of that inferred from measurements, and the meta-GGAs about 5%. For 11 isovalent dopants in tetrahedral hosts and In₂O₃, HSE06's change of gap, with the lattice free, always had the measured sign, and a median error of 0.02 eV, or 18% (15 to 34% in the meta-GGAs). It missed our check on the differences between one host's dopants. The array's shape matters. For 147 dopants in two shapes of cell, scaled to one concentration, r²SCAN's change of gap differed by a median of 0.012 eV (28% of it), and for one in ten by over 0.04 eV, or more than its own size. The edges are the host's own, at Γ and at 0.82 of the way from Γ to X, and each is the mean of any states that the dopant splits, at one k-point of the cell. Its own states, a split-off one or another valley may lie further into the gap. To that is added the undoped host's change of gap, in r²SCAN, under the strain that would free the doped cell."], "members": [{"member": "C", "HSE06": -0.116, "r²SCAN": -0.033, "TASK": -0.026, "LAK": -0.033}, {"member": "O", "note": "It lowers its site's symmetry to the point group 3m. In HSE06, r²SCAN, TASK and LAK it has a moment. In HSE06, r²SCAN, TASK and LAK a band edge isn't well defined."}, {"member": "Si", "note": "In HSE06, r²SCAN, TASK and LAK its effect on the Fermi level is uncertain.", "HSE06": -0.224, "r²SCAN": -0.124, "TASK": -0.131, "LAK": -0.135}, {"member": "S", "HSE06": -0.035, "r²SCAN": 0.01, "TASK": 0.011, "LAK": 0.003}, {"member": "Ge", "note": "In HSE06, r²SCAN, TASK and LAK its effect on the Fermi level is uncertain.", "HSE06": -0.253, "r²SCAN": -0.147, "TASK": -0.154, "LAK": -0.167}, {"member": "Se", "HSE06": -0.056, "r²SCAN": 0.0, "TASK": 0.006, "LAK": -0.009}, {"member": "Te", "HSE06": -0.108, "r²SCAN": -0.045, "TASK": -0.058, "LAK": -0.07}], "agreement": {"margin": 0.01, "all methods": {"on_each_member's_sign": {"agree": 4, "disagree": 1, "too_close_to_tell": 1}, "on_each_pair's_order": {"agree": 13, "disagree": 0, "too_close_to_tell": 2}}, "r²SCAN against HSE06": {"on_each_member's_sign": {"agree": 4, "disagree": 0, "too_close_to_tell": 2}, "on_each_pair's_order": {"agree": 13, "disagree": 0, "too_close_to_tell": 2}, "mean_difference": 0.0755, "mean_absolute_difference_as_percent_of_the_mean_size": 57.2, "mean_absolute_difference_in_changes_between_members_as_percent_of_their_mean_size": 28.5}, "TASK against HSE06": {"on_each_member's_sign": {"agree": 4, "disagree": 1, "too_close_to_tell": 1}, "on_each_pair's_order": {"agree": 13, "disagree": 0, "too_close_to_tell": 2}, "mean_difference": 0.0733, "mean_absolute_difference_as_percent_of_the_mean_size": 55.6, "mean_absolute_difference_in_changes_between_members_as_percent_of_their_mean_size": 26.3}, "LAK against HSE06": {"on_each_member's_sign": {"agree": 4, "disagree": 0, "too_close_to_tell": 2}, "on_each_pair's_order": {"agree": 14, "disagree": 0, "too_close_to_tell": 1}, "mean_difference": 0.0635, "mean_absolute_difference_as_percent_of_the_mean_size": 48.1, "mean_absolute_difference_in_changes_between_members_as_percent_of_their_mean_size": 27.2}}}, {"quantity": "the Fermi level's depth into the valence band, in eV", "methods_and_checks": ["Plane-wave PAW calculations in VASP 6.6.1 (our patched build) of ordered supercells with the undoped lattice, on r²SCAN's structures (with rVV10 in a layered host), with no spin–orbit coupling. Our own script unfolds their bands onto the host's. The rise of the absorption edge, or of the Fermi level over the valence edge, missed our check: for 10 donors in oxides and GaN, HSE06's was always above the measured one, by a median of 0.24 eV, or 82%, and the meta-GGAs' by 0.23 to 0.29 eV. It had the right order in 39 of the 41 pairs of one lab's samples that differ by over 0.05 eV. Between two shapes of cell, for 120 donors and acceptors in r²SCAN, the dopant's effect on the Fermi level differed by a median of 0.006 eV (2% of its depth), and for one in ten by over 0.04 eV (9%). Its effect on the mass differed by under 4% of the mass for nine in ten."], "members": [{"member": "C", "HSE06": 0.575, "r²SCAN": 0.549, "TASK": 0.62, "LAK": 0.552}, {"member": "Si", "note": "In HSE06, r²SCAN, TASK and LAK its effect on the Fermi level is uncertain.", "HSE06": 0.511, "r²SCAN": 0.492, "TASK": 0.561, "LAK": 0.492}, {"member": "Ge", "note": "In HSE06, r²SCAN, TASK and LAK its effect on the Fermi level is uncertain.", "HSE06": 0.503, "r²SCAN": 0.487, "TASK": 0.556, "LAK": 0.483}], "agreement": {"margin": 0.03, "all methods": {"on_each_member's_sign": {"agree": 3, "disagree": 0}, "on_each_pair's_order": {"agree": 2, "disagree": 0, "too_close_to_tell": 1}}, "r²SCAN against HSE06": {"on_each_member's_sign": {"agree": 3, "disagree": 0}, "on_each_pair's_order": {"agree": 2, "disagree": 0, "too_close_to_tell": 1}, "mean_difference": -0.0203, "mean_absolute_difference_as_percent_of_the_mean_size": 3.8, "mean_absolute_difference_in_changes_between_members_as_percent_of_their_mean_size": 13.9}, "TASK against HSE06": {"on_each_member's_sign": {"agree": 3, "disagree": 0}, "on_each_pair's_order": {"agree": 2, "disagree": 0, "too_close_to_tell": 1}, "mean_difference": 0.0493, "mean_absolute_difference_as_percent_of_the_mean_size": 9.3, "mean_absolute_difference_in_changes_between_members_as_percent_of_their_mean_size": 11.1}, "LAK against HSE06": {"on_each_member's_sign": {"agree": 3, "disagree": 0}, "on_each_pair's_order": {"agree": 2, "disagree": 0, "too_close_to_tell": 1}, "mean_difference": -0.0207, "mean_absolute_difference_as_percent_of_the_mean_size": 3.9, "mean_absolute_difference_in_changes_between_members_as_percent_of_their_mean_size": 5.6}}}, {"quantity": "the holes' optical mass, in free electron masses", "methods_and_checks": ["Plane-wave PAW calculations in VASP 6.6.1 (our patched build) of ordered supercells with the undoped lattice, on r²SCAN's structures (with rVV10 in a layered host), with no spin–orbit coupling. Our own script unfolds their bands onto the host's. The masses missed our check against measured plasma energies: for 10 pairs of host and dopant, HSE06's median error was 32%, and the meta-GGAs' 19 to 34%. In HSE06, Mo in In₂O₃ got no mass, and counts as a miss. P in Ge was within 1%, Sn in In₂O₃ about 10% too light, C in GaAs 45% too heavy, and Nb in SrTiO₃ 65% too light. Two labs' masses for Al in ZnO themselves differ by a factor of 1.8. Between two shapes of cell, for 120 donors and acceptors in r²SCAN, the dopant's effect on the Fermi level differed by a median of 0.006 eV (2% of its depth), and for one in ten by over 0.04 eV (9%). Its effect on the mass differed by under 4% of the mass for nine in ten."], "members": [{"member": "C", "HSE06": 0.432, "r²SCAN": 0.445, "TASK": 0.401, "LAK": 0.449}, {"member": "Si", "note": "In HSE06, r²SCAN, TASK and LAK its effect on the Fermi level is uncertain.", "HSE06": 0.442, "r²SCAN": 0.457, "TASK": 0.411, "LAK": 0.461}, {"member": "Ge", "note": "In HSE06, r²SCAN, TASK and LAK its effect on the Fermi level is uncertain.", "HSE06": 0.439, "r²SCAN": 0.454, "TASK": 0.408, "LAK": 0.459}], "agreement": {"margin": 0.03, "all methods": {"on_each_member's_sign": {"agree": 3, "disagree": 0}, "on_each_pair's_order": {"agree": 0, "disagree": 0, "too_close_to_tell": 3}}, "r²SCAN against HSE06": {"on_each_member's_sign": {"agree": 3, "disagree": 0}, "on_each_pair's_order": {"agree": 0, "disagree": 0, "too_close_to_tell": 3}, "mean_difference": 0.0143, "mean_absolute_difference_as_percent_of_the_mean_size": 3.3, "mean_absolute_difference_in_changes_between_members_as_percent_of_their_mean_size": null}, "TASK against HSE06": {"on_each_member's_sign": {"agree": 3, "disagree": 0}, "on_each_pair's_order": {"agree": 0, "disagree": 0, "too_close_to_tell": 3}, "mean_difference": -0.031, "mean_absolute_difference_as_percent_of_the_mean_size": 7.1, "mean_absolute_difference_in_changes_between_members_as_percent_of_their_mean_size": null}, "LAK against HSE06": {"on_each_member's_sign": {"agree": 3, "disagree": 0}, "on_each_pair's_order": {"agree": 0, "disagree": 0, "too_close_to_tell": 3}, "mean_difference": 0.0187, "mean_absolute_difference_as_percent_of_the_mean_size": 4.3, "mean_absolute_difference_in_changes_between_members_as_percent_of_their_mean_size": null}}}, {"quantity": "the holes' optical mass over that of the undoped host's rigid bands with as many, less one, in %", "methods_and_checks": ["Plane-wave PAW calculations in VASP 6.6.1 (our patched build) of ordered supercells with the undoped lattice, on r²SCAN's structures (with rVV10 in a layered host), with no spin–orbit coupling. Our own script unfolds their bands onto the host's. Between two shapes of cell, for 120 donors and acceptors in r²SCAN, the dopant's effect on the Fermi level differed by a median of 0.006 eV (2% of its depth), and for one in ten by over 0.04 eV (9%). Its effect on the mass differed by under 4% of the mass for nine in ten."], "members": [{"member": "C", "HSE06": -1.0, "r²SCAN": 1.0, "TASK": 0.0, "LAK": 1.0}, {"member": "Si", "note": "In HSE06, r²SCAN, TASK and LAK its effect on the Fermi level is uncertain.", "HSE06": 1.0, "r²SCAN": 3.0, "TASK": 3.0, "LAK": 3.0}, {"member": "Ge", "note": "In HSE06, r²SCAN, TASK and LAK its effect on the Fermi level is uncertain.", "HSE06": 0.0, "r²SCAN": 3.0, "TASK": 2.0, "LAK": 3.0}], "agreement": {"margin": 8.0, "all methods": {"on_each_member's_sign": {"agree": 0, "disagree": 0, "too_close_to_tell": 3}, "on_each_pair's_order": {"agree": 0, "disagree": 0, "too_close_to_tell": 3}}, "r²SCAN against HSE06": {"on_each_member's_sign": {"agree": 0, "disagree": 0, "too_close_to_tell": 3}, "on_each_pair's_order": {"agree": 0, "disagree": 0, "too_close_to_tell": 3}, "mean_difference": 2.33, "mean_absolute_difference_as_percent_of_the_mean_size": null, "mean_absolute_difference_in_changes_between_members_as_percent_of_their_mean_size": null}, "TASK against HSE06": {"on_each_member's_sign": {"agree": 0, "disagree": 0, "too_close_to_tell": 3}, "on_each_pair's_order": {"agree": 0, "disagree": 0, "too_close_to_tell": 3}, "mean_difference": 1.67, "mean_absolute_difference_as_percent_of_the_mean_size": null, "mean_absolute_difference_in_changes_between_members_as_percent_of_their_mean_size": null}, "LAK against HSE06": {"on_each_member's_sign": {"agree": 0, "disagree": 0, "too_close_to_tell": 3}, "on_each_pair's_order": {"agree": 0, "disagree": 0, "too_close_to_tell": 3}, "mean_difference": 2.33, "mean_absolute_difference_as_percent_of_the_mean_size": null, "mean_absolute_difference_in_changes_between_members_as_percent_of_their_mean_size": null}}}, {"quantity": "the lattice's mean linear strain over the dopants' density, in Å³", "methods_and_checks": ["r²SCAN in VASP 6.6.1 (our patched build): the stress of an ordered supercell, relaxed at the undoped lattice, over the host's stiffness. Against measured lattices, for 17 dopants in Si, Ge, diamond, GaAs, GaSb and two oxides, the median error in the strain over the dopants' density was 0.25 Å³, or 9%, with every sign right, which passed our check. In those oxides, Nb's in SrTiO₃ was 1% too large, and Sn's in In₂O₃ 37% too small. It has no layered host."], "members": [{"member": "C", "r²SCAN": -3.72}, {"member": "O", "note": "It lowers its site's symmetry to the point group 3m. In HSE06, r²SCAN, TASK and LAK it has a moment. In HSE06, r²SCAN, TASK and LAK a band edge isn't well defined.", "r²SCAN": -2.18}, {"member": "Si", "note": "In HSE06, r²SCAN, TASK and LAK its effect on the Fermi level is uncertain.", "r²SCAN": 0.54}, {"member": "S", "r²SCAN": -0.18}, {"member": "Ge", "note": "In HSE06, r²SCAN, TASK and LAK its effect on the Fermi level is uncertain.", "r²SCAN": 1.18}, {"member": "Se", "r²SCAN": 1.42}, {"member": "Te", "r²SCAN": 3.64}]}, {"quantity": "the scattering potential for holes, in eV Å³", "methods_and_checks": ["Plane-wave PAW calculations in VASP 6.6.1 (our patched build) of ordered supercells with the undoped lattice, on r²SCAN's structures (with rVV10 in a layered host), with no spin–orbit coupling. Our own script unfolds their bands onto the host's. The array folds host states near the valence edge onto each other, and the dopant's self-consistent potential mixes them. The scattering potential is the root-mean-square matrix element between those that first become nearly level, about 0.48 eV from the edge and 0.98 Å⁻¹ apart, times the cell's volume. Where a second band is nearly level at the same wavevector, the mean includes the element with it too, which may be zero by symmetry. In the Born approximation the rate of scattering between them goes as its square. It isn't a mobility, and says nothing of scattering between other states. It's left out where the dopant mixes them strongly with further levels. It hasn't been checked against measurements."], "members": [{"member": "C", "HSE06": 3.0, "r²SCAN": 4.0, "TASK": 2.0, "LAK": 5.0}, {"member": "Si", "note": "In HSE06, r²SCAN, TASK and LAK its effect on the Fermi level is uncertain.", "HSE06": 89.0, "r²SCAN": 78.0, "TASK": 82.0, "LAK": 82.0}, {"member": "Ge", "note": "In HSE06, r²SCAN, TASK and LAK its effect on the Fermi level is uncertain.", "HSE06": 110.0, "r²SCAN": 94.0, "TASK": 99.0, "LAK": 100.0}], "agreement": {"margin": 10.0, "all methods": {"on_each_member's_sign": {"agree": 2, "disagree": 0, "too_close_to_tell": 1}, "on_each_pair's_order": {"agree": 3, "disagree": 0}}, "r²SCAN against HSE06": {"on_each_member's_sign": {"agree": 2, "disagree": 0, "too_close_to_tell": 1}, "on_each_pair's_order": {"agree": 3, "disagree": 0}, "mean_difference": -8.67, "mean_absolute_difference_as_percent_of_the_mean_size": 13.9, "mean_absolute_difference_in_changes_between_members_as_percent_of_their_mean_size": 15.9}, "TASK against HSE06": {"on_each_member's_sign": {"agree": 2, "disagree": 0, "too_close_to_tell": 1}, "on_each_pair's_order": {"agree": 3, "disagree": 0}, "mean_difference": -6.33, "mean_absolute_difference_as_percent_of_the_mean_size": 9.4, "mean_absolute_difference_in_changes_between_members_as_percent_of_their_mean_size": 9.3}, "LAK against HSE06": {"on_each_member's_sign": {"agree": 2, "disagree": 0, "too_close_to_tell": 1}, "on_each_pair's_order": {"agree": 3, "disagree": 0}, "mean_difference": -5.0, "mean_absolute_difference_as_percent_of_the_mean_size": 9.4, "mean_absolute_difference_in_changes_between_members_as_percent_of_their_mean_size": 11.2}}}, {"quantity": "the Fermi level's depth into the conduction band, in eV", "methods_and_checks": ["Plane-wave PAW calculations in VASP 6.6.1 (our patched build) of ordered supercells with the undoped lattice, on r²SCAN's structures (with rVV10 in a layered host), with no spin–orbit coupling. Our own script unfolds their bands onto the host's. The rise of the absorption edge, or of the Fermi level over the valence edge, missed our check: for 10 donors in oxides and GaN, HSE06's was always above the measured one, by a median of 0.24 eV, or 82%, and the meta-GGAs' by 0.23 to 0.29 eV. It had the right order in 39 of the 41 pairs of one lab's samples that differ by over 0.05 eV. Between two shapes of cell, for 120 donors and acceptors in r²SCAN, the dopant's effect on the Fermi level differed by a median of 0.006 eV (2% of its depth), and for one in ten by over 0.04 eV (9%). Its effect on the mass differed by under 4% of the mass for nine in ten."], "members": [{"member": "S", "HSE06": 0.463, "r²SCAN": 0.446, "TASK": 0.475, "LAK": 0.436}, {"member": "Se", "HSE06": 0.467, "r²SCAN": 0.449, "TASK": 0.477, "LAK": 0.441}, {"member": "Te", "HSE06": 0.489, "r²SCAN": 0.471, "TASK": 0.502, "LAK": 0.466}], "agreement": {"margin": 0.03, "all methods": {"on_each_member's_sign": {"agree": 3, "disagree": 0}, "on_each_pair's_order": {"agree": 0, "disagree": 0, "too_close_to_tell": 3}}, "r²SCAN against HSE06": {"on_each_member's_sign": {"agree": 3, "disagree": 0}, "on_each_pair's_order": {"agree": 0, "disagree": 0, "too_close_to_tell": 3}, "mean_difference": -0.0177, "mean_absolute_difference_as_percent_of_the_mean_size": 3.7, "mean_absolute_difference_in_changes_between_members_as_percent_of_their_mean_size": null}, "TASK against HSE06": {"on_each_member's_sign": {"agree": 3, "disagree": 0}, "on_each_pair's_order": {"agree": 0, "disagree": 0, "too_close_to_tell": 3}, "mean_difference": 0.0117, "mean_absolute_difference_as_percent_of_the_mean_size": 2.5, "mean_absolute_difference_in_changes_between_members_as_percent_of_their_mean_size": null}, "LAK against HSE06": {"on_each_member's_sign": {"agree": 3, "disagree": 0}, "on_each_pair's_order": {"agree": 0, "disagree": 0, "too_close_to_tell": 3}, "mean_difference": -0.0253, "mean_absolute_difference_as_percent_of_the_mean_size": 5.4, "mean_absolute_difference_in_changes_between_members_as_percent_of_their_mean_size": null}}}, {"quantity": "the electrons' optical mass, in free electron masses", "methods_and_checks": ["Plane-wave PAW calculations in VASP 6.6.1 (our patched build) of ordered supercells with the undoped lattice, on r²SCAN's structures (with rVV10 in a layered host), with no spin–orbit coupling. Our own script unfolds their bands onto the host's. The masses missed our check against measured plasma energies: for 10 pairs of host and dopant, HSE06's median error was 32%, and the meta-GGAs' 19 to 34%. In HSE06, Mo in In₂O₃ got no mass, and counts as a miss. P in Ge was within 1%, Sn in In₂O₃ about 10% too light, C in GaAs 45% too heavy, and Nb in SrTiO₃ 65% too light. Two labs' masses for Al in ZnO themselves differ by a factor of 1.8. Between two shapes of cell, for 120 donors and acceptors in r²SCAN, the dopant's effect on the Fermi level differed by a median of 0.006 eV (2% of its depth), and for one in ten by over 0.04 eV (9%). Its effect on the mass differed by under 4% of the mass for nine in ten."], "members": [{"member": "S", "HSE06": 0.435, "r²SCAN": 0.453, "TASK": 0.426, "LAK": 0.463}, {"member": "Se", "HSE06": 0.432, "r²SCAN": 0.451, "TASK": 0.424, "LAK": 0.46}, {"member": "Te", "HSE06": 0.426, "r²SCAN": 0.443, "TASK": 0.416, "LAK": 0.451}], "agreement": {"margin": 0.03, "all methods": {"on_each_member's_sign": {"agree": 3, "disagree": 0}, "on_each_pair's_order": {"agree": 0, "disagree": 0, "too_close_to_tell": 3}}, "r²SCAN against HSE06": {"on_each_member's_sign": {"agree": 3, "disagree": 0}, "on_each_pair's_order": {"agree": 0, "disagree": 0, "too_close_to_tell": 3}, "mean_difference": 0.018, "mean_absolute_difference_as_percent_of_the_mean_size": 4.2, "mean_absolute_difference_in_changes_between_members_as_percent_of_their_mean_size": null}, "TASK against HSE06": {"on_each_member's_sign": {"agree": 3, "disagree": 0}, "on_each_pair's_order": {"agree": 0, "disagree": 0, "too_close_to_tell": 3}, "mean_difference": -0.009, "mean_absolute_difference_as_percent_of_the_mean_size": 2.1, "mean_absolute_difference_in_changes_between_members_as_percent_of_their_mean_size": null}, "LAK against HSE06": {"on_each_member's_sign": {"agree": 3, "disagree": 0}, "on_each_pair's_order": {"agree": 0, "disagree": 0, "too_close_to_tell": 3}, "mean_difference": 0.027, "mean_absolute_difference_as_percent_of_the_mean_size": 6.3, "mean_absolute_difference_in_changes_between_members_as_percent_of_their_mean_size": null}}}, {"quantity": "the electrons' optical mass over that of the undoped host's rigid bands with as many, less one, in %", "methods_and_checks": ["Plane-wave PAW calculations in VASP 6.6.1 (our patched build) of ordered supercells with the undoped lattice, on r²SCAN's structures (with rVV10 in a layered host), with no spin–orbit coupling. Our own script unfolds their bands onto the host's. Between two shapes of cell, for 120 donors and acceptors in r²SCAN, the dopant's effect on the Fermi level differed by a median of 0.006 eV (2% of its depth), and for one in ten by over 0.04 eV (9%). Its effect on the mass differed by under 4% of the mass for nine in ten."], "members": [{"member": "S", "HSE06": 1.0, "r²SCAN": 3.0, "TASK": 2.0, "LAK": 3.0}, {"member": "Se", "HSE06": 0.0, "r²SCAN": 2.0, "TASK": 2.0, "LAK": 2.0}, {"member": "Te", "HSE06": -2.0, "r²SCAN": 0.0, "TASK": 0.0, "LAK": 0.0}], "agreement": {"margin": 8.0, "all methods": {"on_each_member's_sign": {"agree": 0, "disagree": 0, "too_close_to_tell": 3}, "on_each_pair's_order": {"agree": 0, "disagree": 0, "too_close_to_tell": 3}}, "r²SCAN against HSE06": {"on_each_member's_sign": {"agree": 0, "disagree": 0, "too_close_to_tell": 3}, "on_each_pair's_order": {"agree": 0, "disagree": 0, "too_close_to_tell": 3}, "mean_difference": 2.0, "mean_absolute_difference_as_percent_of_the_mean_size": null, "mean_absolute_difference_in_changes_between_members_as_percent_of_their_mean_size": null}, "TASK against HSE06": {"on_each_member's_sign": {"agree": 0, "disagree": 0, "too_close_to_tell": 3}, "on_each_pair's_order": {"agree": 0, "disagree": 0, "too_close_to_tell": 3}, "mean_difference": 1.67, "mean_absolute_difference_as_percent_of_the_mean_size": null, "mean_absolute_difference_in_changes_between_members_as_percent_of_their_mean_size": null}, "LAK against HSE06": {"on_each_member's_sign": {"agree": 0, "disagree": 0, "too_close_to_tell": 3}, "on_each_pair's_order": {"agree": 0, "disagree": 0, "too_close_to_tell": 3}, "mean_difference": 2.0, "mean_absolute_difference_as_percent_of_the_mean_size": null, "mean_absolute_difference_in_changes_between_members_as_percent_of_their_mean_size": null}}}]}